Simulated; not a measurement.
{"formula": "Cs3Ce3MnS8", "space_group": "R-3m", "property": "electric field gradients and quadrupole couplings", "method": {"name": "r²SCAN+rVV10", "program": "dft", "known_error": "In our tests on 74 crystals, none a known magnet or with a U, 83 quadrupole couplings lay typically 10% from the measured ones, but small ones can be far off, and in four salts with nearly degenerate d orbitals Fe's Mössbauer splittings were mostly 1.6 to 3 times too large."}, "notes": ["The gradients are for atoms at rest. Vzz is the tensor's principal value of largest size. A coupling is the size of eQVzz/h, for the isotope's tabulated quadrupole moment Q (Stone, IAEA, INDC(NDS)-0833, 2021). A site's number counts its element's sites in the structure's order.", "Spin–orbit coupling is left out, which can move the gradients at and beside Ce. In our tests it moved some heavy elements' by next to nothing, and Bi's in Bi₂Se₃ by over half.", "The gradients are those of the magnetic state, whose order, uneven filling of the orbitals or slight distortion can give a site a gradient or an asymmetry that the structure's symmetry forbids. Where it makes a site's atoms differ, the largest is given. An NQR line leaves out the hyperfine field of that order, which would split it.", "The remaining notes are on the crystal's structure and ground state.", "r²SCAN leaves the 4f electron of trivalent Ce at the Fermi level, which can make an insulator a metal. A partly filled 4f shell has several states in r²SCAN, and a calculation can end in one that is up to 0.1 eV per atom above the lowest.", "Without a U, r²SCAN+rVV10 can turn an insulating sulfide or selenide with moments into a metal, as r²SCAN did GaV₄S₈ in our tests, though most such metals had no gap in HSE06 either.", "r²SCAN+rVV10 can give a metal moments that are too large, or that the real one lacks, and can choose the wrong order."], "caution": "Some of these results are doubtful; see the notes after them.", "structure": {"cell": {"a": 8.105, "c": 24.298}, "sites": [["Cs", "9d", 0.5, 0, 0.5], ["Ce", "9e", 0.5, 0, 0], ["Mn", "3a", 0, 0, 0], ["S", "6c", 0, 0, 0.2712], ["S", "18h", 0.1627, 0.8373, 0.0582]], "relaxed_in": "r²SCAN+rVV10", "starting_structure": "a calculated one from the Alexandria database"}, "values": {"sites": {"Cs": {"Vzz_1e21_V_per_m2": -15.2, "asymmetry": 0.48, "isotope": "133Cs", "quadrupole_coupling_size_MHz": 1.26, "highest_NQR_line_MHz": 0.263}, "Ce": {"Vzz_1e21_V_per_m2": null}, "Mn": {"Vzz_1e21_V_per_m2": 1.35, "asymmetry": 0.0, "Vzz_axis": "along c", "isotope": "55Mn", "quadrupole_coupling_size_MHz": 10.8, "highest_NQR_line_MHz": 3.23}, "S1": {"Vzz_1e21_V_per_m2": 0.55, "asymmetry": 0.0, "isotope": "33S", "quadrupole_coupling_size_MHz": 0.927, "highest_NQR_line_MHz": 0.463}, "S2": {"Vzz_1e21_V_per_m2": 1.85, "asymmetry": 0.5, "isotope": "33S", "quadrupole_coupling_size_MHz": 3.11, "highest_NQR_line_MHz": 1.62}}}, "ground_state": {"method": "r²SCAN+rVV10", "program": "dft", "energy_above_hull_meV_per_atom": 72, "magnetic_order": "ferromagnetic"}, "notes_on_the_results": {"notes": ["In 10²¹ V/m², Vzz comes out as +8.01 (asymmetry 0.54) at Ce. That isn't given as a value, since the f shell may be partly filled, and this calculation can't be relied on for which of its orbitals are filled.", "By Löwdin's projections, Mn's d orbitals hold 5.29 electrons, and dxy + dx²−y² − (dxz + dyz)/2 − dz² is +0.04, with z along the axis of Vzz. These counts move charge from anions to cations, so they compare only between sites with like neighbours, and to about 0.03 electron. A positive imbalance makes Vzz more positive, but uneven p orbitals, which aren't counted, often outweigh it.", "At Cs, S1 and S2, a coarser mesh of k-points may change the gradient by up to a quarter, or by 0.04 × 10²¹ V/m² where it is small.", "The remaining notes are on the crystal's structure and ground state.", "The ground state's Fermi level lies less than 0.1 eV below a gap of about 0.4 eV, with 2 holes between them for every 15 atoms."]}, "run_times": {"this_property": ["r²SCAN+rVV10 single point with electric field gradients, 2 runs (15 atoms, spin-polarised): 2.4 min (200 k-points) and 8.7 min (448 k-points) on 16 vCPUs (Intel Xeon).", "r²SCAN+rVV10 single point (15 atoms, 200 k-points, spin-polarised): 2.5 min on 16 vCPUs (Intel Xeon).", "Together these used 3.6 vCPU-hours."]}}